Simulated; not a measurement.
{"material": "amorphous Ti₀.₇Zn₀.₃O₁.₂₄N₀.₃₁ on GaN", "family": "amorphous insulators on GaN and silicon carbide", "design": {"channel": "GaN", "host": "Ti", "guest": "Zn", "share": 0.3, "nitrogen": 0.2}, "what": "band alignment of amorphous Ti₀.₇Zn₀.₃O₁.₂₄N₀.₃₁ on GaN(0001)", "method": "The line-up is the mean of 10 stacks in r²SCAN, and the insulator's edges are the median of 6 vibrating cells in dielectric-dependent PBE0. All were quenched with the learned potential PET-MAD. The channel's edges are HSE06's, with spin–orbit coupling. The code is our DFT code, but for the channel's lattice and spin–orbit shift and the permittivity, which are VASP's. The interfaces are abrupt, with no interlayer. A stack has a gap if r²SCAN gives it over 0.3 eV at its one k-point. The others are averaged in, and the barriers are unsound if they are the majority. The optical permittivity is from r²SCAN in VASP.", "check_against_measurements": {"summary": "Barriers for holes were compared with 18 photoemission values from three groups, mostly of simple oxides on GaN. A change of insulator within one group's values was 0.63 eV off, against 1.03 eV for predicting no change, but among the metal oxides alone it was hardly better than predicting no change. Barriers for electrons failed the same check (1.6 eV off, no better than no change), and oxynitrides, the interface's own dipole and the other properties are unchecked.", "properties": {"barrier for holes": {"bar": "missed, with an error in a change of 0.63 eV, where 0.5 was allowed and predicting no change gives 1.03", "least_change_taken_as_resolved": "0.65 eV"}}, "failed": {"barrier for electrons": "an error in a change of 1.63 eV, against a bar of 0.50 and 1.60 for predicting no change"}}, "known_limit": "Against 12 measured cases on GaN and SiC, ten of this method's conduction edges were within about 0.8 eV, as often high as low. MgO's was about 3 eV too low, and that of an oxide of Al and Ti 1.5 eV too high. So a change in the barrier for electrons between insulators was no better than predicting none.", "caveats": ["By our own rule, a cell is partly crystallised if its cations' strongest Bragg peak is over half a perfect crystal's. Glassy ones have 0.15 to 0.4 of it, and some lie between.", "The hybrid's gaps of these glasses can miss those of real films by about 2 eV either way. Silica's is 9.9 eV against a measured 8.9 (Afanas'ev and Stesmans, 2000), and MgO's barriers on GaN are 2.3 eV for holes and 0.1 for electrons, against a measured 1.2 and 2.8 (Supardan and colleagues, 2019)."], "against_photoemission": "This very pair wasn't compared. In the check's TiO₂ on GaN, the insulator's conduction edge over the channel's valence edge is 0.53 eV above one group's measured value, and the barrier for holes is 0.34 eV above one group's measured value. Nitrogen moves the valence edge, and this design may miss by another amount.", "percent_of_stacks_with_a_gap": 100.0, "channel_gap_ev": 3.154, "values": {"electron_barrier_ev": 0.516, "hole_barrier_ev": -0.083, "insulator_gap_ev": 3.587}, "standard_errors_of_sampling": {"electron_barrier_ev": 0.085, "hole_barrier_ev": 0.07, "insulator_gap_ev": 0.069}, "partly_crystallised_but_counted_with_the_rest": {"stacks": "0 of 10", "cells_of_the_glass": "0 of 6"}, "definitions": "The barrier for holes is the channel's valence edge less the insulator's, and that for electrons is the insulator's conduction edge less the channel's. By our own rule, the glass's valence edge passes over one filled level for every 20 anions, which in oxides usually puts it 0.2 to 0.7 eV under the highest, and with nitrogen can put it further. Its conduction edge passes over up to as many empty levels that are spread over fewer than ten atoms.", "run_times": ["r²SCAN and HSE06 on the channel's crystal in our DFT code (4 atoms): 11 s on 16 vCPUs (Intel Xeon).", "melt, quench and vibrations of the glass with PET-MAD, 6 runs (112 atoms): 2,513 to 3,206 s each on 4 vCPUs (AMD EPYC).", "r²SCAN relaxation of the glass in our DFT code, 6 runs (112 atoms): 380 to 791 s each on 16 vCPUs (Intel Xeon).", "levels of the glass in our DFT code, once with HSE06 and twice with dielectric-dependent PBE0, 6 runs (112 atoms): 504 to 1,305 s each on 16 vCPUs (Intel Xeon).", "melt and quench of the insulator on the channel with PET-MAD, 10 runs (296 atoms): 675 to 3,005 s each on 16 vCPUs (AMD EPYC, Intel Xeon).", "r²SCAN relaxation of the stack in our DFT code, 10 runs (386 atoms): 637 to 1,239 s each on 16 vCPUs (Intel Xeon)."]}